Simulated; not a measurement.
{"formula": "K2CaPuO6", "space_group": "Fm-3m", "property": "electric field gradients and quadrupole couplings", "method": {"name": "r²SCAN", "program": "dft", "known_error": "In our tests on 74 crystals, 83 quadrupole couplings of various elements lay typically 10% from the measured ones, and within 25% four times in five, though small ones can be far off."}, "notes": ["The gradients are for atoms at rest. Vzz is the tensor's principal value of largest size. A coupling is the size of eQVzz/h, for the isotope's tabulated quadrupole moment Q (Stone, IAEA, INDC(NDS)-0833, 2021).", "Spin–orbit coupling is left out, which can move the gradients at and beside Pu. In our tests it moved some heavy elements' by next to nothing, and Bi's in Bi₂Se₃ by over half.", "The remaining notes are on the crystal's structure and ground state.", "The ground state's two gaps alone don't show whether spin–orbit coupling has inverted the bands.", "Where empty 5f levels set the gap, that in r²SCAN can be far narrower than a hybrid functional's, and we haven't tested it against measurement.", "With spin–orbit coupling a gap in r²SCAN is usually too narrow, unless the bands are inverted, so it needn't be nearer the real one than the gap without."], "values": {"sites": {"K": {"Vzz_1e21_V_per_m2": 0.0}, "Ca": {"Vzz_1e21_V_per_m2": 0.0}, "Pu": {"Vzz_1e21_V_per_m2": 0.0}, "O": {"Vzz_1e21_V_per_m2": 4.99, "asymmetry": 0.0, "Vzz_axis": "along ⟨100⟩ (towards a neighbouring Pu)", "isotope": "17O", "quadrupole_coupling_size_MHz": 3.09, "highest_NQR_line_MHz": 0.926}}}, "structure": {"cell": {"a": 8.531}, "sites": [["K", "8c", 0.25, 0.25, 0.25], ["Ca", "4a", 0, 0, 0], ["Pu", "4b", 0.5, 0.5, 0.5], ["O", "24e", 0.2706, 0, 0]], "relaxed_in": "r²SCAN", "starting_structure": "a calculated one from the Alexandria database"}, "ground_state": {"method": "r²SCAN", "program": "dft", "energy_above_hull_meV_per_atom": 45, "magnetic_order": "none"}, "notes_on_the_results": {"notes": ["Among the atoms of O, Vzz lies along 3 different directions.", "By Löwdin's projections, O's p orbital along the axis of Vzz holds 1.48 electrons, and the two across it 1.63 each on average. These counts move charge from anions to cations, so they compare only between sites with like neighbours, and to about 0.03 electron. In our tests an imbalance of under 0.2 electron followed the gradient poorly."]}, "run_times": {"this_property": ["r²SCAN single point with electric field gradients (10 atoms, 6×6×6 k-mesh): 5 s on 4 vCPUs (AMD EPYC).", "r²SCAN single point (10 atoms, 6×6×6 k-mesh): 5 s on 4 vCPUs (AMD EPYC).", "Together these used 40 vCPU-seconds."]}}